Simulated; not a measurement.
{"formula": "CdPdRh2O6", "space_group": "Cmmm", "property": "relaxed structure and formation energy", "method": {"name": "r²SCAN", "program": "dft", "known_error": "On oxides and halides in our tests, it missed measured formation enthalpies by 0.07 eV per atom and volumes by 1% on average. Its competing phases and elements may have used any of our builds. Put on one zero, their energies agreed within 0.13 meV per atom in nine of ten, but about one magnetic run in fifty ended in another state."}, "notes": ["A learned potential took the relaxation's first steps, and DFT finished it. No distortion of lower symmetry was looked for, except any that an order of spins or orbitals brings, so the crystal may be unstable against one.", "The hull is built from a list of measured and predicted phases of these elements, in the same method. Most of those were relaxed by a learned potential and then loosely by DFT, which in a few left the potential's cell as it was.", "In our tests the cohesive energies of 22 transition metals missed by 0.4 eV per atom on average, and a compound carries its elements' errors in proportion.", "The states at the Fermi level are averaged over about 0.1 eV.", "A label such as O1 counts that element's sites, in the structure's order.", "The formation energy is relative to hcp Cd, fcc Pd (ferromagnetic in r²SCAN, unlike the real metal; the moments lower that metal by about 10 meV per Pd atom), fcc Rh and O₂ molecules.", "Our list of phases has no other structure of this formula, so none was compared.", "Without a U, r²SCAN can turn an insulating oxide or halide with moments into a metal.", "The calculation leaves out spin–orbit coupling, which is strong on Rh, and can change or remove the moments, and with them the order and any gap.", "r²SCAN can give a metal moments that are too large, or that the real one lacks, and can choose the wrong order."], "values": {"formation_energy_eV_per_atom": -0.95, "energy_above_hull_meV_per_atom": 0, "cohesive_energy_eV_per_atom": 4.26, "band_gap_eV": 0.0, "states_at_fermi_level_per_eV_per_atom": 0.44, "unenhanced_sommerfeld_coefficient_mJ_per_K2_per_mol_of_atoms": 1.05, "density_g_per_cm3": 7.59, "volume_Å3_per_atom": 11.39, "magnetic_order": "ferromagnetic", "kind_of_order_is_decided_in_this_method": true, "net_moment_μB_per_formula_unit": 1.56, "dimensions_of_bonding": 3, "is_polar": false, "nearest_neighbours_Å": {"Rh–O": 1.97, "Pd–O": 1.98, "Cd–O": 2.33}, "neighbours": {"Cd": "8 O (4 at 2.33 and 4 at 2.52 Å) and 2 Cd at 3.10 Å", "Pd": "4 O at 1.98 Å [PdO₄ square, angles 85 to 95°]", "Rh": "6 O (2 at 1.97 and 4 at 2.00 Å) [RhO₆ octahedron, angles 78 to 102°]", "O1": "2 Rh at 1.97 Å (131° apart) and 2 Cd at 2.33 Å", "O2": "1 Pd at 1.98 Å, 2 Rh at 2.00 Å and 1 Cd at 2.52 Å"}, "shortest_distances_of_other_pairs_Å": {"Pd–Pd": 3.1, "Rh–Rh": 3.1, "Cd–Rh": 3.49, "Pd–Rh": 3.49, "Cd–Pd": 3.58}, "lowest_mixture_of_other_formulas": [{"formula": "RhO2", "space_group": "P4_2/mnm", "share_of_atoms": 0.6, "formation_energy_eV_per_atom": -0.956, "structure_is_from": "the Materials Project"}, {"formula": "CdPd3O4", "space_group": "Pm-3n", "share_of_atoms": 0.267, "formation_energy_eV_per_atom": -0.755, "structure_is_from": "the Materials Project"}, {"formula": "CdO", "space_group": "Fm-3m", "share_of_atoms": 0.133, "formation_energy_eV_per_atom": -1.257, "structure_is_from": "the Materials Project"}], "energy_above_that_mixture_meV_per_atom": -8}, "structure": {"cell": {"a": 7.169, "b": 10.239, "c": 3.105}, "sites": [["Cd", "2a", 0, 0, 0], ["Pd", "2b", 0.5, 0, 0], ["Rh", "4f", 0.25, 0.25, 0.5], ["O", "4j", 0, 0.17, 0.5], ["O", "8p", 0.2027, 0.3692, 0]], "relaxed_in": "r²SCAN", "before_relaxation": {"source": "a calculated one from the Open Quantum Materials Database", "space_group": "Cmmm", "cell": {"a": 7.203, "b": 10.301, "c": 3.126}, "sites": [["Cd", "2a", 0, 0, 0], ["Pd", "2b", 0.5, 0, 0], ["Rh", "4f", 0.25, 0.25, 0.5], ["O", "4j", 0, 0.1713, 0.5], ["O", "8p", 0.2044, 0.3707, 0]]}}, "notes_on_the_results": {"notes": ["Through its 8 O, Cd shares edges with 2 Cd, 2 Pd and 8 Rh. Through its 4 O, Pd shares edges with 2 Cd, and corners with 8 Rh. Through its 6 O, Rh shares edges with 4 Cd and 2 Rh, and corners with 4 Pd and 2 Rh (Rh–O–Rh 131°).", "The relaxed crystal is itself among the listed phases, one from OQMD."]}, "run_times": {"relaxation_and_ground_state": ["The learned potential PET-MAD, first guess at the structure, which DFT may not use (10 atoms): 8 s on 4 vCPUs (AMD EPYC).", "r²SCAN single point, 12 runs: from 11 s (10 atoms, 96 k-points, spin-polarised) to 47 s (20 atoms, 84 k-points, spin-polarised, light settings) on 4 vCPUs (Intel Xeon), summing to 5.3 min.", "r²SCAN single point, 8 runs (spin-polarised): from 13 s (20 atoms, 75 k-points, light settings) to 2.1 min (40 atoms, 192 k-points) on 16 vCPUs, summing to 5.1 min.", "r²SCAN relaxation, 4 runs (spin-polarised): from 25 s (10 atoms, 360 k-points, 5 steps) to 86 s (20 atoms, 384 k-points, 6 steps) on 16 vCPUs, summing to 3.2 min.", "r²SCAN single point with band energies (10 atoms, 768 k-points, bands at 322 k-points, spin-polarised): 44 s on 16 vCPUs (Intel Xeon).", "Together these used 2.8 vCPU-hours."]}}